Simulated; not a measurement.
{"formula": "Sn5SeS4", "space_group": "C2/m", "property": "Seebeck coefficient against doping and temperature", "of": {"carriers": "electrons"}, "method": {"name": "Boltzmann equation at a constant relaxation time, on r²SCAN's bands with spin–orbit coupling and without rVV10", "program": "The DFT code and BoltzTraP2 26.3.1", "known_error": "In our tests on 18 doped crystals with gaps under 1 eV in r²SCAN, it missed 76 measured coefficients by 24 μV/K in the median, and nine in ten by under 100. Our checks add no k-points between the lines that a note describes, so a value can occasionally be off by several times what they show, above all where many bands cross near an edge, as in a supercell."}, "notes": ["Each mass is that of one parabolic band with as many electrons and the same conductivity or Seebeck coefficient. Those are of the electrons alone, and count the undoped crystal's own among them.", "The values without an axis are for grains of all orientations side by side. In so low a symmetry the axes are the conductivity's principal ones, which are found anew at each doping and temperature.", "While one sign of carrier conducts, the coefficient depends on how the relaxation time changes with energy, and not on its length. The second set of values has scattering in proportion to the density of states, which in doped crystals missed measurements by more, nearly always falling short, and sometimes had the wrong sign.", "The highest power factor is sought among the dopings of 10¹⁷ to 10²¹ per cm³ that give the coefficient the carriers' own sign, and leave the Fermi level within 0.5 eV of the gap.", "Doping only moves the Fermi level in the static crystal's bands, which is crude at 10²¹ per cm³. Phonon drag and polarons are left out, and whether the crystal can be so doped or so heated isn't calculated.", "The remaining notes are on the crystal's structure and ground state.", "The ground state's two gaps alone don't show whether spin–orbit coupling has inverted the bands."], "caution": "Some of these results are doubtful; see the notes after them.", "structure": {"cell": {"a": 13.652, "b": 4.116, "c": 10.084, "beta": 119.44}, "sites": [["Sn", "2a", 0, 0, 0], ["Sn", "4i", 0.2024, 0, 0.8048], ["Sn", "4i", 0.3973, 0, 0.6065], ["Se", "2c", 0, 0, 0.5], ["S", "4i", 0.2015, 0, 0.2948], ["S", "4i", 0.4044, 0, 0.1044]], "relaxed_in": "r²SCAN+rVV10", "starting_structure": "a calculated one from the Alexandria database"}, "values": {"net_doping_per_cm3": [1e+18, 1e+19, 1e+20, 1e+21], "seebeck_coefficient_microvolt_per_K": {"300 K": [-177, -262, null, -25], "600 K": [-42, -103, -155, -51], "900 K": [-20, -40, -142, -77]}, "seebeck_coefficient_with_scattering_by_density_of_states_microvolt_per_K": {"300 K": [null, -228, null, -3], "600 K": [null, -60, null, -9], "900 K": [5, -9, -84, -21]}, "seebeck_coefficient_by_axis_microvolt_per_K": {"best conducting": {"300 K": [-186, -259, -95, -24], "600 K": [-45, -105, -154, -53], "900 K": [-21, -40, -140, -80]}, "second": {"300 K": [null, null, -96, -25], "600 K": [null, -104, -156, -53], "900 K": [-18, -38, -144, -80]}, "third": {"300 K": [null, null, null, -25], "600 K": [null, null, null, -48], "900 K": [-22, -42, -142, -71]}}, "conductivity_over_relaxation_time_1e18_per_ohm_m_s": {"300 K": [null, null, 23, 110], "600 K": [5.8, 6.3, 20, 110], "900 K": [14, 14, 21, 110]}, "conductivity_over_relaxation_time_by_axis_1e18_per_ohm_m_s": {"best conducting": {"300 K": [0.77, 3.1, 24, 110], "600 K": [5.9, 6.4, 21, 110], "900 K": [14, 14, 21, 110]}, "second": {"300 K": [null, null, 23, 110], "600 K": [5.8, 6.3, 20, 110], "900 K": [14, 14, 21, 110]}, "third": {"300 K": [null, null, null, 110], "600 K": [null, null, 20, 110], "900 K": [14, 14, 21, 100]}}, "undoped_seebeck_coefficient_microvolt_per_K": {"300 K": -56, "600 K": -34, "900 K": -18}, "undoped_seebeck_coefficient_with_scattering_by_density_of_states_microvolt_per_K": {"300 K": null, "600 K": null, "900 K": 6}, "undoped_seebeck_coefficient_by_axis_microvolt_per_K": {"best conducting": {"300 K": null, "600 K": -37, "900 K": -18}, "second": {"300 K": null, "600 K": -30, "900 K": -15}, "third": {"300 K": null, "600 K": null, "900 K": -20}}, "undoped_conductivity_over_relaxation_time_1e18_per_ohm_m_s": {"300 K": null, "600 K": 5.8, "900 K": 14}, "undoped_conductivity_over_relaxation_time_by_axis_1e18_per_ohm_m_s": {"best conducting": {"300 K": 0.68, "600 K": 5.9, "900 K": 14}, "second": {"300 K": null, "600 K": 5.8, "900 K": 14}, "third": {"300 K": null, "600 K": null, "900 K": 14}}, "undoped_carriers_of_each_sign_per_cm3": {"300 K": 1.3e+18, "600 K": 1.4e+19, "900 K": 4.2e+19}, "fermi_level_above_the_conduction_band_bottom_eV": {"300 K": [-0.07, -0.02, 0.07, 0.33], "600 K": [-0.08, -0.06, 0.04, 0.32], "900 K": [-0.08, -0.07, 0.0, 0.3]}, "conductivity_mass_in_electron_masses": {"300 K": [null, null, 0.12, 0.25], "600 K": [0.13, 0.13, 0.14, 0.26], "900 K": [0.16, 0.16, 0.17, 0.27]}, "seebeck_mass_in_electron_masses": {"300 K": [0.83, 0.82, null, 0.83], "600 K": [0.77, 0.77, 0.76, 0.86], "900 K": [0.79, 0.79, 0.79, 0.9]}, "highest_power_factor_over_relaxation_time_1e10_W_per_m_K2_s": {"300 K": null, "600 K": 50, "900 K": 73}, "doping_at_that_power_factor_per_cm3": {"300 K": null, "600 K": 1e+20, "900 K": 4e+20}, "seebeck_coefficient_at_that_power_factor_microvolt_per_K": {"300 K": null, "600 K": -141, "900 K": -119}, "gap_of_these_bands_eV": 0.15}, "ground_state": {"method": "r²SCAN+rVV10", "program": "dft", "energy_above_hull_meV_per_atom": 84, "magnetic_order": "none"}, "notes_on_the_results": {"notes": ["The undoped crystal's own electrons and holes change the coefficient by 10 μV/K or more up to 10¹⁹ per cm³ at 300 K, up to 10²⁰ at 600 K and up to 10²⁰ at 900 K, and the second set's often at heavier doping and lower temperature too. Those values hang on the gap, and on giving electrons and holes the same relaxation time. r²SCAN usually makes a gap too narrow. HSE06 gives these bands a gap of 0.13 eV.", "The bands have a gap of 0.15 eV, against a gap or overlap of under 0.05 eV without spin–orbit coupling.", "Within 0.3 eV of their bottom, the conduction bands have minima at a point near k = (0.33, 0.48, −0.38) (2 valleys), at a point near k = (0.85, 0.04, −0.48) (one valley, 0.01 eV higher) and at a point near k = (0.06, 0.04, 0.39) (one valley, 0.02 eV higher). Here k is in the reciprocal axes of the conventional cell. Valleys with a barrier of under 15 meV between them count as one. Where two bands cross, the interpolation can make the crossing look like a valley.", "The sums count the calculated bands' states within 1.2 eV of the band edges, with BoltzTraP2's limit on the Fermi function's argument (fd._FD_XMAX) set to 60. For the second set, our script finds the mean squared velocity at each energy in bins of 0.005 meV, on up to eight randomly shifted k-meshes.", "BoltzTraP2 interpolated the bands from 3,468 k-points that symmetry leaves distinct, and misses further points near the edges by about 1 meV. The crystal's lattice planes lie up to 8.8 Å apart, so each k-point near a band edge was put on a line of 12 across the zone, at right angles to those planes. As a check, the sums were repeated with lines of half as many, and with a Fourier series that is smoother from one line to the next, and on a coarser mesh of the interpolated bands, each time with other random shifts. That changes the given tables of Seebeck coefficients and conductivities by 5% or less, with a coefficient's size taken as at least 86 μV/K and at most 500. Any that it changes by over 5%, or doesn't give, is null, as is an axis's coefficient wherever its conductivity is. So is any mass or power factor that rests on one, or itself changes by over 10%, or whose best doping isn't settled.", "If the real crystal has a gap, even HSE06 may leave it too narrow or closed, since the structure was relaxed without one, which can move the bonds that set it.", "The undoped values hang on the gap, and the coefficient above all on the assumption that electrons and holes have the same relaxation time. At 900 K the two sets disagree even in its sign, so the bands alone don't settle it.", "The remaining notes are on the crystal's structure and ground state.", "The ground state's bands, in r²SCAN+rVV10, touch or overlap only slightly, and that functional can close a real gap."]}, "run_times": {"this_property": ["r²SCAN single point, 2 runs (10 atoms): 10 s (48 k-points) and 12 s (144 k-points) on 4 vCPUs (Intel Xeon).", "r²SCAN single point with band energies (10 atoms, 108 k-points, bands at 158 k-points): 25 s on 16 vCPUs (Intel Xeon).", "r²SCAN single point with band energies, 3 runs (10 atoms, 108 k-points): from 20 s (bands at 7 k-points) to 31 s (bands at 52 k-points) on 4 vCPUs (Intel Xeon), summing to 77 s.", "r²SCAN+SOC single point with band energies, 4 runs (10 atoms, 108 k-points): from 34 s (bands at 43 k-points) to 79 s (bands at 243 k-points) on 16 vCPUs, summing to 3.4 min.", "r²SCAN+SOC single point with band energies, 11 runs (10 atoms, 108 k-points): from 44 s (bands at 243 k-points) to 4.2 min (bands at 244 k-points) on 16 vCPUs (Intel Xeon), summing to 22 min.", "BoltzTraP2, band interpolation and Boltzmann transport, 2 runs (10 atoms, 8 bands, 3,468 irreducible k-points): 2.1 to 2.4 min each on 16 vCPUs (Intel Xeon).", "BoltzTraP2, band interpolation and Boltzmann transport, 2 runs (10 atoms, 8 bands): 99 s (3,468 irreducible k-points) and 2.4 min (2,593 irreducible k-points) on 4 vCPUs (Intel Xeon).", "BoltzTraP2, band interpolation and search for valleys (10 atoms, 8 bands, 797 irreducible k-points): 17 s on 4 vCPUs (AMD EPYC).", "Together these used 8.4 vCPU-hours."]}}